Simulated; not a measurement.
{"formula": "CsTlGeO4", "space_group": "P2_1/m", "property": "relaxed structure and formation energy", "method": {"name": "r²SCAN", "program": "our DFT code", "known_error": "On oxides and halides in our tests, it missed measured formation enthalpies by 0.07 eV per atom and volumes by 1% on average. Its competing phases and elements may have used any of our builds. Put on one zero, their energies agreed within 0.13 meV per atom in nine of ten, but about one magnetic run in fifty ended in another state."}, "notes": ["A learned potential took the relaxation's first steps, and DFT finished it. No distortion of lower symmetry was looked for, except any that an order of spins or orbitals brings, so the crystal may be unstable against one.", "The values with spin–orbit coupling rest on a further run, with no atom moved. All the others leave it out. In our tests on six compounds, our DFT code and VASP differed by 0.01 eV per atom on average in the coupling's effect on the formation energy.", "The hull is built from a list of measured and predicted phases of these elements, in the same method. Most of those were relaxed by a learned potential and then loosely by DFT, which in a few left the potential's cell as it was.", "Without spin–orbit coupling, which lowers free atoms of Tl, Pb, Bi and Po, the cohesive energy is too high.", "A label such as O1 counts that element's sites, in the structure's order.", "The formation energy is relative to bcc Cs, hcp Tl, diamond Ge and O₂ molecules.", "Our list of phases has no other structure of this formula, so none was compared.", "The gap in r²SCAN is typically 20 to 30% too narrow, by our tests."], "structure": {"cell": {"a": 5.685, "b": 5.934, "c": 8.028, "beta": 108.91}, "sites": [["Cs", "2e", 0.2009, 0.25, 0.4369], ["Tl", "2e", 0.2978, 0.25, 0.9592], ["Ge", "2e", 0.7538, 0.25, 0.8512], ["O", "2e", 0.9283, 0.25, 0.7083], ["O", "2e", 0.9798, 0.25, 0.0602], ["O", "4f", 0.4652, 0.5267, 0.1683]], "relaxed_in": "r²SCAN", "before_relaxation": {"source": "a calculated one from the Alexandria database", "space_group": "P2_1/m", "cell": {"a": 5.793, "b": 6.059, "c": 8.093, "beta": 108.09}, "sites": [["Cs", "2e", 0.201, 0.25, 0.4348], ["Tl", "2e", 0.301, 0.25, 0.957], ["Ge", "2e", 0.7611, 0.25, 0.8519], ["O", "2e", 0.9346, 0.25, 0.7074], ["O", "2e", 0.984, 0.25, 0.0601], ["O", "4f", 0.4572, 0.5288, 0.1671]]}}, "values": {"formation_energy_eV_per_atom": -1.461, "energy_above_hull_meV_per_atom": 50, "cohesive_energy_eV_per_atom": 4.03, "band_gap_eV": 1.79, "gap_is_direct": true, "least_direct_gap_eV": 1.79, "density_g_per_cm3": 6.14, "volume_Å3_per_atom": 18.3, "magnetic_order": "none", "formation_energy_with_spin_orbit_eV_per_atom": -1.446, "band_gap_with_spin_orbit_eV": 1.8, "least_direct_gap_with_spin_orbit_eV": 1.8, "dimensions_of_bonding": 3, "is_polar": false, "nearest_neighbours_Å": {"Ge–O": 1.74, "Tl–O": 2.21, "Cs–O": 2.87}, "neighbours": {"Cs": "8 O at 2.87 to 3.42 Å [1 more O at 4.00 Å]", "Tl": "6 O at 2.21 to 2.39 Å [distorted TlO₆ trigonal prism]", "Ge": "4 O (1 at 1.74, 1 at 1.75 and 2 at 1.79 Å) [GeO₄ tetrahedron, angles 96 to 118°]", "O1": "1 Ge at 1.74 Å, 1 Tl at 2.39 Å (Ge–O–Tl 89°) and 3 Cs (1 at 3.06 and 2 at 3.19 Å)", "O2": "1 Ge at 1.75 Å, 1 Tl at 2.21 Å (Ge–O–Tl 95°) and 1 Cs at 2.87 Å", "O3": "1 Ge at 1.79 Å, 2 Tl at 2.32 and 2.35 Å and 2 Cs at 3.39 and 3.42 Å"}, "shortest_distances_of_other_pairs_Å": {"Tl–Ge": 2.93, "Tl–Tl": 3.68, "Cs–Ge": 3.76}, "lowest_mixture_of_other_formulas": [{"formula": "Cs2Ge2O5", "space_group": "C2/c", "share_of_atoms": 0.643, "formation_energy_eV_per_atom": -1.916, "structure_is_by_analogy": true}, {"formula": "Tl2O3", "space_group": "Ia-3", "share_of_atoms": 0.357, "formation_energy_eV_per_atom": -0.783, "structure_is_from": "the Materials Project"}], "energy_above_that_mixture_meV_per_atom": 50}, "notes_on_the_results": {"notes": ["Through its 6 O, Tl shares edges with 2 Tl and 2 Ge, and corners with 2 Ge. Through its 4 O, Ge shares edges with 2 Tl, and corners with 2 Tl. That count leaves out Cs.", "No moments survive from a start with parallel spins.", "The band gap is direct, at Γ."]}, "run_times": {"relaxation_and_ground_state": ["The learned potential PET-MAD, first guess at the structure, which DFT may not use (14 atoms): 12 s on 4 vCPUs (AMD EPYC).", "Our DFT code, r²SCAN single point, 3 runs (14 atoms): from 10 s (24 k-points) to 23 s (160 k-points) on 4 vCPUs (Intel Xeon), summing to 49 s.", "Our DFT code, r²SCAN relaxation (14 atoms, 36 k-points, 6 steps): 21 s on 4 vCPUs (Intel Xeon).", "Our DFT code, r²SCAN single point with band energies (14 atoms, 36 k-points, bands at 99 k-points): 12 s on 16 vCPUs (Intel Xeon).", "Our DFT code, r²SCAN single point with band energies (14 atoms, 36 k-points, bands at 10 k-points): 16 s on 4 vCPUs (Intel Xeon).", "Our DFT code, r²SCAN+SOC single point with band energies (14 atoms, 24 k-points, bands at 13 k-points): 8 s on 16 vCPUs (Intel Xeon).", "Together these used 12 vCPU-minutes."]}}